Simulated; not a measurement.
{"formula": "YMn4Fe8", "space_group": "I4/mmm", "property": "magnetocrystalline anisotropy and orbital moments", "method": {"name": "r²SCAN with spin–orbit coupling, in the projected form, by second variation, summed by tetrahedra, without the spins' canting", "program": "dft", "known_error": "On 20 ferromagnetic metals in our tests, given their measured structures and orders, it had the measured easy direction for 16 and the anisotropy constant within a factor of two for 10, but another order can reverse its sign. r²SCAN has no unique form for spins that can tilt. On 60 random magnets with small cells, in the DFT code but with smearing, older PAW data and coarser k-meshes, the spin–orbit part in its multicollinear form, which we trust less, differed from the projected form's by a median of 21%, and had the other sign for 6."}, "notes": ["The anisotropy is for 0 K, and includes the dipolar energy. We haven't tested the orbital moments against measurements.", "The remaining notes are on the crystal's structure and ground state.", "r²SCAN puts the magnetic metals Cr, Fe and Co too low in energy beside many of their compounds, so one that has been made can seem unstable, most of all where that element is among its competing phases.", "r²SCAN can give a metal moments that are too large, or that the real one lacks, and can choose the wrong order."], "caution": "The crystal's structure or ground state is in some doubt; see the notes after the results.", "values": {"anisotropy_constant_MJ_per_m3": -0.066, "anisotropy_energy_meV_per_magnetic_atom": -0.0061, "easy_plane_at_right_angles_to": "c", "direction_is_clear_of_the_k_point_error": true, "orbital_moments_μB": {"spins along c": {"Mn": 0.012, "Fe1": 0.05, "Fe2": 0.048}, "spins along a": {"Mn": 0.007, "Fe1": 0.053, "Fe2": 0.051}}}, "structure": {"cell": {"a": 8.668, "c": 4.692}, "sites": [["Y", "2a", 0, 0, 0], ["Mn", "8f", 0.25, 0.25, 0.25], ["Fe", "8i", 0.3611, 0, 0], ["Fe", "8j", 0.2639, 0.5, 0]], "relaxed_in": "r²SCAN", "starting_structure": "a calculated one from the Alexandria database"}, "ground_state": {"method": "r²SCAN", "program": "dft", "energy_above_hull_meV_per_atom": 182, "magnetic_order": "antiferromagnetic"}, "notes_on_the_results": {"notes": ["In the calculated order, spins are opposed in all of the Mn–Mn pairs at 2.35 Å and in none of the Fe1–Fe1 pairs at 2.41 Å. An element's sites are numbered as they come in the structure. The real crystal's pattern can be another.", "Spin–orbit coupling is added to the collinear state by second variation. In r²SCAN the spin moments within atomic spheres are Mn ±2.80, Fe1 ±2.81, Fe2 ±2.62 μB. The magnetic atoms are taken to be those of Mn, Fe1 and Fe2.", "The spins lie in the plane at right angles to c. Along c they cost 0.0061 meV per magnetic atom more, so K = −0.066 MJ/m³, to within about 0.014 from the k-points and how they are summed.", "In meV per magnetic atom, the energy along a less that along c is made of −0.0219 from spin–orbit coupling in second variation with smearing, −0.0026 from removing the smearing and +0.0184 from the dipolar fields between the atoms (without a sample's shape). Half the change in each element's spin–orbit energy is Y −0.0006, Mn +0.0245, Fe −0.0455. That splits what two elements cause together equally between them, and would add up to the first part if second order were exact.", "Orbital moments are means over a site's atoms, projected on orthogonalised (Löwdin) atomic orbitals, in second variation, and positive where parallel to the atom's spin.", "The dipolar part is summed over the spin density of the run without spin–orbit coupling. It leaves out each atom's field on itself, taking an atom to be all the points that lie nearest to it. With touching spheres as the atoms, it would be +0.0158 meV per magnetic atom, in place of +0.0184.", "In its projected form, r²SCAN sees the spin density only along the direction that is being tested, so a tilt of the spins away from that direction has no exchange field. Symmetry lets the spins cant when they lie along some of these directions. The projected form leaves out the energy of that canting, which can exceed the whole anisotropy, and reverse its sign.", "The finest k-mesh has 864 points. The directions' energies are summed on it by tetrahedra, which have no smearing but converge more slowly with the k-mesh. The density, the spin and orbital moments and the elements' shares have a Gaussian smearing of 0.1 eV. The PAW data and the cutoff, of 561 eV, are the defaults of the DFT code.", "The remaining notes are on the crystal's structure and ground state.", "In its magnetic order, a distortion shifts atoms by up to 0.03 Å, which is averaged out in the structure that is given."]}, "run_times": {"this_property": ["r²SCAN single point (26 atoms, 108 k-points, spin-polarised): 3.1 min on 8 vCPUs (Intel Xeon).", "NumPy and SciPy, dipolar sum over the spin density: 37 s on 8 vCPUs (Intel Xeon).", "r²SCAN single point with force-theorem magnetic anisotropy, continued from the converged state (26 atoms, 108 k-points, 864-point k-mesh for the non-self-consistent bands, spin-polarised): 34 min on 8 vCPUs (Intel Xeon).", "Together these used 5.0 vCPU-hours."]}}